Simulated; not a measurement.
{"formula": "CaScSb", "space_group": "I4/mmm", "property": "magnetic ground state among collinear orders", "method": {"name": "r²SCAN+rVV10", "program": "dft", "known_error": "On metals with no moment on V to Ni or in an f shell in our tests, it told rightly whether a magnet has a net moment or is an antiferromagnet in 4 of 7, gave moments to 7 of 18 that have no magnetic order, and made weak magnets' moments several times too large. Its competing phases and elements may have used any of our builds. Put on one zero, their energies agreed within 0.13 meV per atom in nine of ten, but about one magnetic run in fifty ended in another state."}, "notes": ["The moments are spins alone, and a site's is that within a sphere whose radius is about 0.4 of its atom's shortest bond.", "The values with spin–orbit coupling rest on a further run, with no atom moved and the spins started along c. All the others leave it out.", "The polarisation is averaged over about 0.1 eV.", "r²SCAN+rVV10 can give a metal moments that are too large, or that the real one lacks, and can choose the wrong order."], "caution": "Some of these results are doubtful; see the notes after them.", "values": {"magnetic_order": "ferromagnetic", "kind_of_order_is_decided_in_this_method": false, "net_moment_μB_per_formula_unit": 0.75, "magnetisation_T": 0.11, "site_moments_μB": {"Sc": 0.5}, "spin_polarisation_at_fermi_level_percent": 51, "with_spin_orbit": {"sizes_of_spin_moments_μB": {"Sc": 0.49}, "net_spin_moment_μB_per_formula_unit": 0.73}, "without_it_on_the_same_k_points": {"sizes_of_spin_moments_μB": {"Sc": 0.49}, "net_spin_moment_μB_per_formula_unit": 0.72}, "list_of_orders": [{"order": "spins opposed in none of the Sc–Sc pairs at 3.19 Å, none of the bridged Sc–Sc pairs at 4.51 Å and all of the Sc–Sc pairs at 8.08 Å", "energy_meV_per_magnetic_atom": -0.1}, {"order": "parallel spins", "energy_meV_per_magnetic_atom": 0}, {"order": "spins opposed in none of the Sc–Sc pairs at 3.19 Å, none of the bridged Sc–Sc pairs at 4.51 Å and half of the Sc–Sc pairs at 8.08 Å", "energy_meV_per_magnetic_atom": 0.1}]}, "structure": {"cell": {"a": 4.506, "c": 16.161}, "sites": [["Ca", "4e", 0, 0, 0.1716], ["Sc", "4c", 0, 0.5, 0], ["Sb", "4e", 0, 0, 0.3712]], "relaxed_in": "r²SCAN+rVV10", "starting_structure": "a calculated one, made by putting other elements into a structure from the Materials Project or the Crystallography Open Database and relaxing it with the learned potential PET-OMat"}, "ground_state": {"method": "r²SCAN+rVV10", "program": "dft", "energy_above_hull_meV_per_atom": 0}, "notes_on_the_results": {"notes": ["By their coarse meshes of k-points, the list's energies can be several meV off.", "The magnetic order is undecided, since the lowest states are too close to rank with confidence. One of them has opposed spins and no net moment, and the values are for another.", "This is the lowest state found from 11 collinear starts. The list's distances and energies, per Sc, are from rougher runs with fewer k-points, on the structure relaxed from parallel spins. With the full k-points, and relaxed only where that promised a gain, the best other state lies 1.0 meV per Sc higher. The list leaves out further states, from +20 up."]}}